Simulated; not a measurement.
{"formula": "BaLa2H8", "space_group": "Immm", "property": "spin–orbit splittings at the band edges", "method": {"name": "r²SCAN with spin–orbit coupling", "program": "dft", "known_error": "In our tests on 11 semiconductors with no atom heavier than tellurium, r²SCAN's split-off energies were typically 5% under the measured ones (in Carrier and Wei, arXiv:cond-mat/0403409), while its gaps are usually too narrow, and its spin splittings have had only one test against measurement (Sakano et al., arXiv:1205.3005)."}, "notes": ["The bands, and so the gap, were made self-consistent with spin–orbit coupling, with no atom moved.", "The crystal has an inversion, which with time reversal keeps every level twofold, so no band's spins are split.", "Coordinates of k are in the reciprocal axes of the conventional cell.", "The remaining notes are on the crystal's structure and ground state.", "The gap in r²SCAN is typically 20 to 30% too narrow, by our tests."], "values": {"r²SCAN_gap_without_the_coupling_eV": 1.91, "r²SCAN_gap_with_the_coupling_eV": 1.91, "valence_top_at": "near k = (0, 0.2, 0.99)", "conduction_bottom_at": "zone-boundary point k = (0.5, 0, 0.5)", "valence_spin_splitting_meV": 0, "valence_spin_splitting_coefficient_α_eV_Å": 0, "conduction_spin_splitting_meV": 0, "conduction_spin_splitting_coefficient_α_eV_Å": 0}, "structure": {"cell": {"a": 4.014, "b": 5.908, "c": 12.131}, "sites": [["Ba", "2a", 0, 0, 0], ["La", "4i", 0, 0, 0.3192], ["H", "4h", 0, 0.1957, 0.5], ["H", "4j", 0.5, 0, 0.1769], ["H", "8l", 0, 0.2806, 0.1647]], "relaxed_in": "r²SCAN", "starting_structure": "a calculated one from the Alexandria database"}, "ground_state": {"method": "r²SCAN", "program": "dft", "energy_above_hull_meV_per_atom": 7, "magnetic_order": "none"}, "notes_on_the_results": {"notes": ["Without the coupling, neither edge is a threefold level that lies clear of the other bands, so no split-off energy is given."]}, "run_times": {"this_property": ["r²SCAN+SOC single point with band energies (11 atoms, 64 k-points, with a search for the band edges over many further k-points): 7 s on 16 vCPUs (AMD EPYC)."]}}